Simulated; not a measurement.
{"formula": "ErO(OH)", "space_group": "P2_1/m", "property": "band gap", "method": {"name": "HSE06, without phonons or spin–orbit coupling", "program": "our DFT code"}, "notes": ["Real 4f levels can lie within the gap, and absorb light below it.", "Coordinates of k are in the reciprocal axes of the conventional cell.", "The remaining notes are on the crystal's structure and ground state.", "Er is calculated as trivalent, with its 4f electrons held in the core, so their moment and levels are left out. Its PAW file is pslibrary's, regenerated with an added f projector that was set by agreement with VASP."], "structure": {"cell": {"a": 4.26, "b": 3.579, "c": 5.88, "beta": 109.17}, "sites": [["Er", "2e", 0.1671, 0.25, 0.3112], ["O", "2e", 0.7332, 0.25, 0.4478], ["O", "2e", 0.7504, 0.25, 0.9378], ["H", "2e", 0.5176, 0.25, 0.9195]], "relaxed_in": "r²SCAN", "starting_structure": "a calculated one from the Materials Project"}, "values": {"band_gap_eV": 5.72, "gap_type": "indirect", "valence_top_at": "zone-boundary point k = (0, 0, 0.5)", "conduction_bottom_at": "Γ", "least_direct_gap_eV": 5.77, "least_direct_gap_at": "Γ"}, "ground_state": {"method": "r²SCAN", "program": "our DFT code", "energy_above_hull_meV_per_atom": 0, "band_gap_eV": 4.71, "magnetic_order_without_4f_moments": "none"}, "notes_on_the_results": {"on_the_method": {"known_error": "In our tests on crystals other than halides to which it gave 4 to 6 eV, HSE06 missed 14 measured band gaps by 0.4 eV on average, nearly always too narrow, and 28 edges of absorption by as much, either way."}}, "run_times": {"this_property": ["Our DFT code, HSE06 single point with band energies (8 atoms, 80 k-points, bands at 2 k-points): 22 s on 16 vCPUs (AMD EPYC)."]}}